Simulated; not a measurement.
{"material": "amorphous SiO₂/largely crystalline HfO₂ with an oxide layer of Ce, at 3.6×10¹⁴ cations/cm²", "family": "thinner and thicker dipole layers between amorphous silica and largely crystalline hafnia", "design": {"dopant": "Ce", "codopant": null, "share": 50, "cations": 4}, "added_cations_1e14_per_cm2": {"Ce": 3.63}, "method": "Learned potentials made this structure. NEP89 quenched the two films, and PET-MAD relaxed them, and then, with every mass set to 25 u, melted the middle of the stack at 5000 K, held it at 3200 K for 4.5 ps, cooled it to 1400 K in 9 ps and then to 100 K, and relaxed it. r²SCAN at 500 eV (PAW, Γ point, dipole correction) then relaxed it for up to 12 steps, towards 0.12 eV/Å. Atoms tagged 0 stayed where the potentials put them, and those tagged 2 moved as one body. The undoped stacks' and crystalline oxides' values were calculated beforehand in the DFT code, with the same PAW files. A threshold shift is the vacuum step of a blank, which is the same stack with a layer of HfO₂, less this stack's. The blank's layer has as many cations as this one. What HSE06 adds to the blank is taken from a blank with eight. No cell was tested for whether bonds still join the silica to the hafnia.", "check_against_measurements": "At this dose the method failed its check. With La, Al and Y, mean shifts from the blank were 0.165 V off, where predicting no shift gives 0.166, though the three came out in the measured order. From the stack with no layer, which wasn't the check's zero, they were 0.05 V off. The measured values were interpolated or scaled from other doses, and the other elements and quantities are unchecked at this one. No measured shift was compared for Ce.", "limits": "There is no silicon channel, gate metal or fixed charge, and the layer was put at the interface by hand. The potentials have no explicit long-range electrostatics. PET-MAD's energies favour large dipoles more than r²SCAN's do, so it probably exaggerates differences between layers. The slab's free faces can set its gap. The melt's height is fixed by an assumed volume for each oxide, which the added thickness mostly repeats.", "note": "This is one small glass. Its step scatters from glass to glass by 0.6 to 1.2 V, depending on the layer, so only the mean of many is a prediction. A state's shares are as the DFT code divides it among the atoms, and another division would give other shares.", "zero_of_the_shifts": "The blank only adds HfO₂ to HfO₂, which should shift nothing, yet its vacuum step lies 0.21 ± 0.05 V from that of the stack with no layer, for an unknown cause. So the zero of these shifts is unsure by about that much, and those from the blank were mostly more negative than the measured ones.", "threshold_shift_of_all_cells_V": {"mean": -0.343, "standard_error": 0.061, "cells": 125, "mean_from_the_stack_with_no_layer": -0.133}, "r2SCAN": {"vacuum_step_hafnia_less_silica_eV": -2.345, "slab_gap_eV": 1.306, "highest_filled_state_shares": {"O": 0.95, "Si": 0.03, "Hf": 0.0, "Ce": 0.02}, "lowest_empty_state_shares": {"O": 0.04, "Si": 0.0, "Hf": 0.0, "Ce": 0.96}, "threshold_shift_V": 0.73, "largest_force_left_eV_per_angstrom": 0.053, "dopants": {"Ce": {"effective_coordination_number": 4.55, "oxygen_bond_angstrom": 2.213, "share_of_its_oxygens_on_Si": 0.6, "share_of_its_oxygens_on_Hf": 0.55}}, "Si_O_Si_bridges": 41, "oxygens_on_one_Si": 14, "O_O_bonds": 0}, "structure_from_the_learned_potentials": {"cell_angstrom": [10.5, 10.5, 28.0], "elements": "O O Si O O O O Si O O O Si O O O Si O Si Si O O O O O O O Si O Si Si O O O Si O O Si O Si O Si O O O O Si O O Si O Si O O O O Si O O Si O O Si Si O O Si Si O Si Si O O O O Hf O O O O O O O O O Hf Hf O Hf Hf O O Hf O Hf O O O Hf O Hf Hf O O O O O O Hf Hf O O O Hf Hf O O Hf O Hf O O Hf O O O Hf O O O O Hf Hf O Hf O O O Hf O O O O Hf Hf Ce Ce O O O O Ce Ce O O O O", "tags": "100010011000011001001011001001101010111110011001111100111000010011110011221211122212221211122112112121212221221112121211222212211112221121112121111111111111", "positions_angstrom": [[6.339, 9.072, 9.943], [10.329, 9.98, 5.506], [3.38, 1.358, 6.209], [6.757, 5.049, 8.403], [0.883, 9.579, 9.936], [6.169, 8.656, 5.706], [4.841, 9.188, 7.888], [2.295, 8.979, 10.44], [6.651, 1.628, 18.708], [3.032, 5.545, 5.281], [8.821, 7.913, 5.582], [7.364, 7.682, 6.249], [7.902, 3.769, 6.434], [8.324, 7.396, 10.315], [3.131, 1.983, 10.36], [0.332, 0.782, 6.324], [10.494, 8.426, 7.614], [4.236, 2.076, 9.179], [10.331, 9.633, 8.703], [9.469, 2.91, 8.43], [9.083, 4.993, 10.509], [4.723, 3.605, 9.03], [4.484, 5.856, 10.101], [5.425, 0.966, 9.393], [10.488, 4.592, 6.726], [1.016, 7.548, 5.315], [9.943, 3.845, 9.733], [3.54, 8.05, 5.943], [9.413, 3.357, 6.869], [3.913, 5.67, 14.216], [9.642, 2.297, 13.185], [0.295, 0.471, 7.928], [10.424, 2.775, 10.805], [10.304, 8.426, 5.984], [2.498, 7.541, 9.777], [1.853, 0.997, 5.888], [2.386, 9.942, 13.214], [8.402, 9.664, 13.62], [3.199, 1.999, 11.986], [2.736, 9.508, 14.762], [0.284, 3.042, 12.368], [9.912, 2.078, 6.002], [6.963, 6.157, 5.945], [6.314, 4.33, 11.091], [0.847, 4.655, 9.219], [3.625, 4.202, 6.047], [1.872, 6.428, 7.446], [2.938, 4.656, 15.053], [7.712, 8.478, 9.32], [3.654, 9.779, 10.101], [5.626, 4.799, 9.671], [9.831, 4.459, 15.412], [3.558, 1.579, 7.816], [3.666, 2.724, 5.357], [4.332, 3.076, 12.317], [5.068, 9.87, 9.337], [3.454, 0.54, 12.638], [4.324, 0.111, 5.742], [2.386, 6.914, 5.962], [5.187, 4.408, 6.414], [7.48, 7.823, 7.848], [9.293, 6.498, 11.25], [4.714, 9.126, 6.287], [2.556, 3.998, 7.27], [2.7, 1.967, 15.243], [8.467, 8.081, 13.988], [5.755, 3.823, 12.564], [2.271, 8.803, 12.07], [6.7, 4.818, 6.791], [1.29, 4.928, 7.682], [0.372, 6.777, 11.172], [8.799, 9.688, 9.188], [6.48, 5.593, 22.655], [1.23, 8.347, 20.894], [1.238, 0.709, 15.376], [1.222, 5.619, 20.703], [1.798, 2.526, 12.542], [0.945, 0.126, 13.519], [8.072, 7.077, 17.369], [4.734, 8.349, 20.883], [4.733, 0.374, 20.698], [6.481, 0.343, 22.65], [4.099, 6.972, 15.188], [2.978, 5.594, 22.649], [9.983, 9.467, 21.192], [8.229, 1.63, 22.287], [10.101, 6.875, 18.694], [8.229, 6.879, 22.285], [1.034, 0.418, 18.616], [4.813, 4.411, 16.959], [6.512, 9.588, 19.056], [4.73, 1.632, 22.281], [4.729, 3.098, 20.892], [6.326, 3.046, 17.321], [6.462, 4.68, 19.043], [9.98, 8.032, 22.719], [1.527, 1.971, 17.513], [8.2, 0.308, 18.591], [6.478, 8.034, 22.707], [4.618, 5.656, 18.576], [4.73, 6.884, 22.276], [9.688, 7.76, 15.097], [6.478, 2.784, 22.716], [5.361, 7.186, 17.591], [1.226, 3.095, 20.892], [9.977, 5.59, 22.655], [8.236, 8.344, 20.894], [9.924, 8.197, 17.131], [9.976, 4.214, 21.185], [9.977, 2.782, 22.712], [0.429, 4.613, 12.759], [9.724, 1.614, 18.501], [8.396, 5.535, 18.6], [2.977, 4.215, 21.185], [9.944, 9.579, 19.04], [2.984, 8.033, 22.706], [4.872, 0.32, 18.516], [9.984, 0.341, 22.664], [10.116, 3.153, 17.1], [8.794, 6.924, 12.798], [2.978, 2.783, 22.712], [2.983, 9.466, 21.181], [8.236, 0.368, 20.707], [4.731, 5.619, 20.699], [1.165, 7.06, 16.675], [1.228, 1.63, 22.284], [2.985, 0.342, 22.649], [6.796, 2.796, 13.211], [2.963, 4.418, 19.021], [5.015, 9.697, 16.821], [6.651, 8.364, 16.634], [6.48, 4.215, 21.186], [8.227, 3.09, 20.892], [1.227, 6.881, 22.283], [10.0, 1.651, 15.733], [7.064, 7.813, 14.808], [8.228, 5.618, 20.703], [1.318, 5.789, 18.507], [4.409, 2.007, 17.583], [2.967, 10.05, 18.918], [1.226, 0.372, 20.703], [0.945, 9.778, 16.902], [6.487, 9.467, 21.181], [3.02, 3.285, 16.653], [0.647, 5.66, 14.664], [2.39, 5.91, 10.97], [8.198, 3.951, 17.336], [10.082, 4.375, 19.016], [2.973, 6.958, 18.525], [1.273, 4.425, 16.986], [8.108, 1.338, 14.165], [3.224, 8.258, 16.609], [5.288, 5.052, 13.583], [2.858, 6.142, 13.049], [8.296, 9.642, 16.92], [7.007, 1.87, 15.921]]}, "structure_after_r2SCAN": {"cell_angstrom": [10.5, 10.5, 28.0], "elements": "O O Si O O O O Si O O O Si O O O Si O Si Si O O O O O O O Si O Si Si O O O Si O O Si O Si O Si O O O O Si O O Si O Si O O O O Si O O Si O O Si Si O O Si Si O Si Si O O O O Hf O O O O O O O O O Hf Hf O Hf Hf O O Hf O Hf O O O Hf O Hf Hf O O O O O O Hf Hf O O O Hf Hf O O Hf O Hf O O Hf O O O Hf O O O O Hf Hf O Hf O O O Hf O O O O Hf Hf Ce Ce O O O O Ce Ce O O O O", "tags": "100010011000011001001011001001101010111110011001111100111000010011110011221211122212221211122112112121212221221112121211222212211112221121112121111111111111", "positions_angstrom": [[6.376, 9.015, 9.958], [10.329, 9.98, 5.506], [3.38, 1.358, 6.209], [6.757, 5.049, 8.403], [0.952, 9.474, 9.888], [6.169, 8.656, 5.706], [4.841, 9.188, 7.888], [2.384, 8.833, 10.268], [7.118, 1.037, 18.552], [3.032, 5.545, 5.281], [8.821, 7.913, 5.582], [7.364, 7.682, 6.249], [7.902, 3.769, 6.434], [8.404, 7.275, 10.267], [3.255, 1.894, 10.38], [0.332, 0.782, 6.324], [10.494, 8.426, 7.614], [4.296, 2.048, 9.153], [10.331, 9.633, 8.703], [9.469, 2.91, 8.43], [9.187, 4.827, 10.526], [4.723, 3.605, 9.03], [4.678, 5.791, 10.274], [5.496, 0.939, 9.352], [10.488, 4.592, 6.726], [1.016, 7.548, 5.315], [10.07, 3.73, 9.725], [3.54, 8.05, 5.943], [9.413, 3.357, 6.869], [4.266, 5.242, 14.12], [9.983, 2.049, 13.089], [0.295, 0.471, 7.928], [10.688, 2.614, 10.691], [10.304, 8.426, 5.984], [2.64, 7.421, 9.578], [1.853, 0.997, 5.888], [2.692, 9.516, 13.071], [8.814, 9.254, 13.571], [3.444, 1.69, 11.982], [3.084, 9.0, 14.581], [0.599, 2.805, 12.251], [9.912, 2.078, 6.002], [6.963, 6.157, 5.945], [6.479, 4.025, 10.974], [0.914, 4.606, 9.217], [3.625, 4.202, 6.047], [1.872, 6.428, 7.446], [3.371, 4.145, 14.933], [7.754, 8.408, 9.336], [3.683, 9.748, 10.027], [5.722, 4.708, 9.688], [10.293, 3.951, 15.323], [3.558, 1.579, 7.816], [3.666, 2.724, 5.357], [4.67, 2.631, 12.371], [5.129, 9.841, 9.322], [3.697, 0.175, 12.508], [4.324, 0.111, 5.742], [2.386, 6.914, 5.962], [5.187, 4.408, 6.414], [7.48, 7.823, 7.848], [9.409, 6.351, 11.161], [4.714, 9.126, 6.287], [2.556, 3.998, 7.27], [3.126, 1.428, 15.096], [8.821, 7.68, 13.96], [6.068, 3.452, 12.458], [2.508, 8.428, 11.878], [6.7, 4.818, 6.791], [1.29, 4.928, 7.682], [0.481, 6.676, 11.064], [8.823, 9.647, 9.254], [6.962, 4.951, 22.506], [1.712, 7.705, 20.745], [1.636, 0.191, 15.268], [1.703, 4.977, 20.554], [2.056, 2.216, 12.59], [1.253, -0.312, 13.411], [8.517, 6.521, 17.292], [5.216, 7.707, 20.733], [5.214, -0.268, 20.548], [6.962, -0.299, 22.501], [4.486, 6.488, 15.158], [3.459, 4.952, 22.499], [10.464, 8.825, 21.042], [8.71, 0.988, 22.138], [10.556, 6.262, 18.572], [8.71, 6.237, 22.135], [1.498, -0.151, 18.475], [5.276, 3.854, 16.8], [6.99, 8.978, 18.883], [5.212, 0.99, 22.132], [5.21, 2.456, 20.743], [6.767, 2.48, 17.179], [6.923, 4.074, 18.905], [10.461, 7.39, 22.57], [1.988, 1.391, 17.355], [8.686, -0.247, 18.465], [6.959, 7.392, 22.557], [5.076, 5.061, 18.434], [5.211, 6.242, 22.127], [10.089, 7.266, 14.989], [6.959, 2.142, 22.566], [5.795, 6.637, 17.542], [1.707, 2.453, 20.742], [10.459, 4.948, 22.506], [8.718, 7.702, 20.745], [10.353, 7.633, 17.039], [10.457, 3.572, 21.035], [10.458, 2.14, 22.563], [0.767, 4.389, 12.588], [10.212, 1.025, 18.362], [8.855, 4.935, 18.459], [3.458, 3.573, 21.035], [10.427, 8.976, 18.904], [3.465, 7.392, 22.556], [5.337, -0.231, 18.387], [10.465, -0.3, 22.514], [10.572, 2.609, 16.939], [8.943, 6.606, 12.716], [3.459, 2.141, 22.562], [3.464, 8.824, 21.031], [8.717, -0.274, 20.557], [5.213, 4.977, 20.55], [1.6, 6.52, 16.562], [1.71, 0.988, 22.134], [3.466, -0.3, 22.499], [7.182, 2.46, 13.039], [3.431, 3.801, 18.88], [5.416, 9.158, 16.715], [7.078, 7.858, 16.662], [6.962, 3.573, 21.037], [8.708, 2.449, 20.742], [1.708, 6.239, 22.134], [10.392, 1.122, 15.592], [7.446, 7.423, 14.81], [8.709, 4.976, 20.553], [1.777, 5.19, 18.38], [4.854, 1.448, 17.469], [3.436, 9.448, 18.754], [1.707, -0.27, 20.553], [1.399, 9.219, 16.775], [6.968, 8.825, 21.032], [3.479, 2.723, 16.501], [1.116, 5.198, 14.586], [2.536, 5.883, 10.937], [8.653, 3.348, 17.213], [10.549, 3.768, 18.877], [3.418, 6.355, 18.396], [1.746, 3.859, 16.85], [8.484, 0.932, 13.95], [3.608, 7.772, 16.535], [5.639, 4.701, 13.457], [3.122, 5.792, 13.075], [8.78, 9.098, 16.822], [7.361, 1.355, 15.734]]}, "run_times": ["melt and quench of 2 cells with the learned potential PET-MAD, 64 runs (156 atoms): 2,606 to 5,207 s each on 4 vCPUs (AMD EPYC, Intel Xeon).", "r²SCAN relaxation, 128 runs (156 atoms): 310 to 4,120 s each on 16 vCPUs (AMD EPYC, Intel Xeon).", "HSE06 single point, 4 runs (156 atoms): 414 to 1,351 s each on 16 vCPUs (AMD EPYC)."]}